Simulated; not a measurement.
{"formula": "KSrMnCl6", "space_group": "C2/c", "property": "refractive index and optical absorption", "method": {"name": "r²SCAN+U+rVV10 by independent particles, moved to HSE06's gap, without excitons, local fields, phonons or spin–orbit coupling", "program": "dft", "known_error": "We have no test on magnets, and in our tests on 54 other crystals with direct gaps over 1.2 eV, it missed the refractive index measured below the gap by 3% on average."}, "notes": ["The onsets share the error of HSE06's gap. In our tests on 44 magnetic insulators of 3d metals, HSE06 missed the measured gap, mostly an edge of absorption, by 0.7 eV on average, and was usually too wide.", "Coordinates of k are in the reciprocal axes of the conventional cell.", "The remaining notes are on the crystal's structure and ground state.", "In our tests on five chlorides and bromides, the gap in r²SCAN with a U was up to 1.5 eV too narrow.", "r²SCAN+U+rVV10 can choose the wrong magnetic order, or give one to a crystal that really has none."], "caution": "Some of these results are doubtful; see the notes after them.", "values": {"refractive_index_at_long_wavelengths": 1.74, "electronic_permittivity": 3.01, "refractive_index_at_589_nm": 1.8, "refractive_index_at_589_nm_by_polarisation": {"at 38° from a": 1.65, "at 41° from c": 1.86, "along b": 1.89}, "birefringence_at_long_wavelengths": 0.147, "birefringence_at_589_nm": 0.243, "abbe_number": null, "onset_of_direct_absorption_at_1_per_μm_eV": 1.88, "onset_above_band_gap_eV": 0.07, "onset_of_direct_absorption_at_10_per_μm_eV": 2.98, "direct_absorption_at_589_nm_per_μm": 0, "efficiency_of_an_ideal_solar_cell_0.5_μm_thick_by_direct_absorption_percent": 11.4}, "structure": {"cell": {"a": 7.241, "b": 11.787, "c": 12.295, "beta": 93.01}, "sites": [["K", "4a", 0, 0, 0], ["Sr", "4e", 0, 0.3208, 0.25], ["Mn", "4e", 0, 0.6641, 0.25], ["Cl", "8f", 0.1297, 0.4755, 0.8644], ["Cl", "8f", 0.1488, 0.1979, 0.8588], ["Cl", "8f", 0.2203, 0.1651, 0.3709]], "relaxed_in": "r²SCAN+U+rVV10 (U = 1.7 eV on Mn)", "starting_structure": "a calculated one from the Alexandria database"}, "ground_state": {"method": "r²SCAN+U+rVV10", "program": "dft", "energy_above_hull_meV_per_atom": 84, "magnetic_order": "ferromagnetic", "kind_of_order_is_decided_in_this_method": false}, "notes_on_the_results": {"notes": ["Every transition is moved up by 1.12 eV, which makes the least direct gap 1.83 eV, as in HSE06. That is also its band gap, to within 0.02 eV.", "The transition across r²SCAN+U+rVV10's least direct gap, at a point near k = (0.24, 1, −0.29), is forbidden or nearly so: its Kane energy 2|p|²/m is under 0.01 eV. The first transition at that point whose mean Kane energy is 1 eV or more lies 2.88 eV higher.", "Some polarisation reaches 1 per μm at 1.86 eV, and each has done so by 2.36 eV. But they don't all reach it at once until 5.22 eV.", "Up to 9 eV, the mean ε₂, smoothed by 0.1 eV, has 5 peaks, of which the lowest in energy and the most prominent are 1.0 at 3.0 eV, 1.1 at 3.4 eV, 3.9 at 4.9 eV and 1.8 at 6.3 eV.", "The mean index rises by 0.0274 from 656 to 486 nm, for an Abbe number of 29.3, which doesn't count, since the crystal absorbs at or near those wavelengths.", "Sunlight (AM1.5G) offers 19.3 mA/cm² above the band gap of 1.81 eV, of which a film 500 nm thick on a mirror, with no reflection at its front, absorbs 8.3. With only the radiative loss of a perfect absorber with that gap, a film's efficiency would be 11.4%. That is as uncertain as the absorption near the edge.", "The shift exceeds the gap that it corrects, so the strength of the absorption near the edge is uncertain. Where that absorption is strong, the index is uncertain too, even at long wavelengths. In a magnet one shift for all transitions is crude, and those within an ion's own shell, which colour many such crystals, are missing.", "The remaining notes are on the crystal's structure and ground state.", "The crystal's relaxation began in space group P-31c with 18 atoms in the primitive cell, and didn't keep that symmetry.", "The magnetic order is undecided, since the lowest states are too close to rank with confidence."]}, "run_times": {"this_property": ["HSE06 single point with band energies (18 atoms, 18 k-points, bands at 6 k-points, spin-polarised): 29 s on 16 vCPUs (AMD EPYC).", "r²SCAN+U+rVV10 single point with independent-particle optics (18 atoms, 108 k-points, 193 bands, k·p interpolation between the k-points, spin-polarised): 50 s on 16 vCPUs (AMD EPYC).", "r²SCAN+U+rVV10 single point with independent-particle optics (18 atoms, 108 k-points, 1 k-point for the optics, 49 empty bands, spin-polarised): 90 s on 16 vCPUs (Intel Xeon).", "Together these used 45 vCPU-minutes."]}}